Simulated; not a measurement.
{"formula": "Rb2As2P", "space_group": "Fmmm", "property": "electric field gradients and quadrupole couplings", "method": {"name": "r²SCAN+rVV10", "program": "dft", "known_error": "In our tests on 74 crystals, 83 quadrupole couplings of various elements lay typically 10% from the measured ones, and within 25% four times in five, though small ones can be far off."}, "notes": ["The gradients are for atoms at rest. Vzz is the tensor's principal value of largest size. A coupling is the size of eQVzz/h, for the isotope's tabulated quadrupole moment Q (Stone, IAEA, INDC(NDS)-0833, 2021). A site's number counts its element's sites in the structure's order."], "caution": "Some of these results are doubtful; see the notes after them.", "structure": {"cell": {"a": 8.911, "b": 9.972, "c": 15.076}, "sites": [["Rb", "8f", 0.25, 0.25, 0.25], ["Rb", "8h", 0, 0.2339, 0], ["As", "16n", 0.2222, 0, 0.4206], ["P", "8i", 0, 0, 0.346]], "relaxed_in": "r²SCAN+rVV10", "starting_structure": "a calculated one from the Open Quantum Materials Database"}, "values": {"sites": {"Rb1": {"Vzz_1e21_V_per_m2": 2.8, "asymmetry": 0.14, "isotope": "87Rb", "quadrupole_coupling_size_MHz": 9.04, "highest_NQR_line_MHz": 4.54}, "Rb2": {"Vzz_1e21_V_per_m2": 3.52, "asymmetry": 0.35, "isotope": "87Rb", "quadrupole_coupling_size_MHz": 11.4, "highest_NQR_line_MHz": 5.79}, "As": {"Vzz_1e21_V_per_m2": -19.7, "asymmetry": 0.63, "Vzz_axis": "along b", "isotope": "75As", "quadrupole_coupling_size_MHz": 148, "highest_NQR_line_MHz": 78.9}, "P": {"Vzz_1e21_V_per_m2": -7.18, "asymmetry": 0.84}}}, "ground_state": {"method": "r²SCAN+rVV10", "program": "dft", "energy_above_hull_meV_per_atom": 19, "magnetic_order": "none"}, "notes_on_the_results": {"notes": ["By Löwdin's projections, As's p orbital along the axis of Vzz holds 1.56 electrons, and the two across it 1.09 each on average. These counts move charge from anions to cations, so they compare only between sites with like neighbours, and to about 0.03 electron. In our tests such counts followed large changes of a gradient, but not always those of about 10%.", "Where the asymmetry is near 1, Vzz's sign and axis say little.", "The remaining notes are on the crystal's structure and ground state.", "At its size, the gap in r²SCAN+rVV10 is typically 20 to 40% too narrow, by our tests, and can be under half the real one."]}, "run_times": {"this_property": ["r²SCAN+rVV10 single point with electric field gradients (10 atoms, 128 k-points): 32 s on 4 vCPUs (Intel Xeon).", "r²SCAN+rVV10 single point (10 atoms, 128 k-points): 17 s on 4 vCPUs (AMD EPYC).", "Together these used 3.3 vCPU-minutes."]}}